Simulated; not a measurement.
{"formula": "Cs3K3MnBr8", "space_group": "R-3m", "property": "relaxed structure and formation energy", "method": {"name": "r²SCAN+U+rVV10 (U = 1.7 eV on Mn)", "program": "dft", "known_error": "On oxides and halides with a U in our tests, it missed measured formation enthalpies by 0.03 eV per atom and volumes by 2% on average. Its competing phases and elements may have used any of our builds. Put on one zero, their energies agreed within 0.13 meV per atom in nine of ten, but about one magnetic run in fifty ended in another state."}, "notes": ["A learned potential took the relaxation's first steps, and DFT finished it. No distortion of lower symmetry was looked for, except any that an order of spins or orbitals brings, so the crystal may be unstable against one.", "The hull is built from a list of measured and predicted phases of these elements, in the same method. Most of those were relaxed by a learned potential and then loosely by DFT, which in a few left the potential's cell as it was.", "The energies of the metals with a U, and of O₂, F₂ and Cl₂, each have a shift that is fitted to measured formation enthalpies.", "A label such as Br1 counts that element's sites, in the structure's order.", "The formation energy is relative to bcc Cs, bcc K, Mn's fitted energy and solid Br₂.", "Our list of phases has no other structure of this formula, so none was compared.", "In our tests on five chlorides and bromides, the gap in r²SCAN with a U was up to 1.5 eV too narrow.", "r²SCAN+U+rVV10 can choose the wrong magnetic order, or give one to a crystal that really has none."], "caution": "Some of these results are doubtful; see the notes after them.", "structure": {"cell": {"a": 9.282, "c": 24.694}, "sites": [["Cs", "9d", 0.5, 0, 0.5], ["K", "9e", 0.5, 0, 0], ["Mn", "3a", 0, 0, 0], ["Br", "6c", 0, 0, 0.26], ["Br", "18h", 0.1411, 0.8589, 0.0632]], "relaxed_in": "r²SCAN+U+rVV10 (U = 1.7 eV on Mn)", "before_relaxation": {"source": "a calculated one from the Alexandria database", "space_group": "R-3m", "cell": {"a": 9.545, "c": 24.86}, "sites": [["Cs", "9d", 0.5, 0, 0.5], ["K", "9e", 0.5, 0, 0], ["Mn", "3a", 0, 0, 0], ["Br", "6c", 0, 0, 0.2593], ["Br", "18h", 0.1384, 0.8616, 0.0628]]}}, "values": {"formation_energy_eV_per_atom": -1.828, "energy_above_hull_meV_per_atom": 61, "band_gap_eV": 3.77, "gap_is_direct": false, "least_direct_gap_eV": 3.8, "density_g_per_cm3": 3.27, "volume_Å3_per_atom": 40.95, "magnetic_order": "ferromagnetic", "kind_of_order_is_decided_in_this_method": false, "net_moment_μB_per_formula_unit": 5.0, "dimensions_of_bonding": 3, "is_polar": false, "nearest_neighbours_Å": {"Mn–Br": 2.75, "K–Br": 3.23, "Cs–Br": 3.53}, "neighbours": {"Cs": "6 Br (2 at 3.53 and 4 at 3.57 Å)", "K": "6 Br (2 at 3.23 and 4 at 3.30 Å) [KBr₆ octahedron, angles 72 to 108°]", "Mn": "6 Br at 2.75 Å [MnBr₆ octahedron]", "Br1": "3 K at 3.23 Å and 3 Cs at 3.53 Å", "Br2": "1 Mn at 2.75 Å, 2 K at 3.30 Å and 2 Cs at 3.57 Å"}, "lowest_mixture_of_other_formulas": [{"formula": "KBr", "space_group": "Fm-3m", "share_of_atoms": 0.4, "formation_energy_eV_per_atom": -1.979, "structure_is_from": "the Materials Project"}, {"formula": "CsMnBr3", "space_group": "P6_3/mmc", "share_of_atoms": 0.333, "formation_energy_eV_per_atom": -1.643, "structure_is_from": "the Materials Project"}, {"formula": "CsBr", "space_group": "Pm-3m", "share_of_atoms": 0.267, "formation_energy_eV_per_atom": -2.06, "structure_is_from": "the Materials Project"}], "energy_above_that_mixture_meV_per_atom": 61}, "notes_on_the_results": {"notes": ["Another state ties with parallel spins, which are shown by convention.", "The magnetic order is undecided, since the lowest states are too close to rank with confidence. The spins lie 9.3 Å or more apart and hardly couple, so they would be paramagnetic at all but the lowest temperatures.", "The gap depends on the order: in r²SCAN+U+rVV10 and on the same k-points, another state, with opposed spins and no net moment, has a gap that is 0.13 eV wider.", "Occupations of the d shells' natural orbitals, out of 1 for each spin, with U = 1.7 eV on Mn: Mn, majority 1.00 × 5 and minority 0.09 × 2, 0.02 × 3.", "The band gap is indirect, from the zone-boundary point k = (0, 0.5, 1) to Γ. Both edges of the gap belong to the majority spin. The least direct gap within one spin lies at Γ. Here k is in the reciprocal axes of the conventional cell."]}, "run_times": {"relaxation_and_ground_state": ["The learned potential PET-OMat, first guess at the structure, which DFT may not use (15 atoms): 17 s on 4 vCPUs (AMD EPYC).", "r²SCAN+U+rVV10 single point, 3 runs (15 atoms, spin-polarised): from 13 s (16 k-points, light settings) to 19 s (32 k-points, light settings) on 4 vCPUs (Intel Xeon), summing to 50 s.", "r²SCAN+U+rVV10 single point, 3 runs (30 atoms, spin-polarised, light settings): from 14 s (8 k-points) to 22 s (16 k-points) on 16 vCPUs (Intel Xeon), summing to 57 s.", "r²SCAN+U+rVV10 relaxation, 3 runs (spin-polarised): from 23 s (15 atoms, 4×4×4 k-mesh, 2 steps) to 56 s (30 atoms, 32 k-points, 2 steps) on 16 vCPUs (Intel Xeon), summing to 1.8 min.", "r²SCAN+U+rVV10 single point with band energies, 2 runs (15 atoms, 4×4×4 k-mesh, spin-polarised): 25 s (bands at 23 k-points) and 28 s (bands at 26 k-points) on 16 vCPUs (Intel Xeon).", "Together these used 63 vCPU-minutes."]}}